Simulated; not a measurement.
{"formula": "Ni2FeTaO6", "space_group": "R3", "property": "dielectric response", "method": {"name": "r²SCAN+U (U = 2.4 eV on Ni and 2.5 eV on Fe) finite displacements for the vibrations and the Born charges, by forces and Berry phases, and HSE06 perturbation theory for the electronic permittivity, at 0 K, in its magnetic order", "program": "dft", "known_error": "In our tests of this method on magnetic insulators in which HSE06 gave a value, most of them with a U, the electronic permittivity was typically 5% from the measured one (12 crystals, whose mean errors reached 10%), and the static one typically 7% (15, many measured at room temperature, whose mean errors reached 21%)."}, "notes": ["Perturbation theory here doesn't take r²SCAN with spin, so the electronic permittivity is HSE06's, on the same structure.", "The indices and the reflectance, at normal incidence, hold well below the gap and above the vibrations, and the polarisability is by Clausius and Mossotti's relation. A single permittivity is a mean over directions, and the single index and the reflectance follow from the mean electronic permittivity. The principal indices are listed lowest first, and the birefringence is their spread.", "Tensors have x along a and y in the plane of a and b, and a Born tensor is that of the atom at its site's listed position, with a row for each direction of the field. An element's sites are numbered in the structure's order.", "The listed frequencies are harmonic, at Γ and transverse, with each degenerate set given once. Stability away from Γ wasn't calculated.", "The static permittivity is for a cell that keeps its shape, so it leaves out any part from a piezoelectric strain.", "The values leave out spin–orbit coupling.", "The remaining notes are on the crystal's structure and ground state.", "In our tests on oxides, the gap in r²SCAN with a U missed measured ones by 0.5 eV on average, and was about as often too wide as too narrow.", "r²SCAN+U can choose the wrong magnetic order, or give one to a crystal that really has none."], "values": {"static_permittivity": 18.8, "electronic_permittivity": 5.01, "ionic_permittivity": 13.8, "refractive_index": 2.24, "principal_refractive_indices": [2.199, 2.259, 2.259], "birefringence": 0.059, "reflectance_below_the_gap": 0.146, "electronic_polarisability_Å3_per_formula_unit": 14.3, "static_permittivity_tensor": [[18.9, 0, 0], [0, 18.9, 0], [0, 0, 18.7]], "electronic_permittivity_tensor": [[5.1, 0, 0], [0, 5.1, 0], [0, 0, 4.84]], "born_charges_e": [{"site": "Ni1", "mean": 2.02, "tensor": [[1.96, 0.21, 0], [-0.21, 1.96, 0], [0, 0, 2.13]]}, {"site": "Ni2", "mean": 1.95, "tensor": [[2.07, -0.08, 0], [0.08, 2.07, 0], [0, 0, 1.7]]}, {"site": "Fe", "mean": 4.07, "tensor": [[4.16, -0.57, 0], [0.57, 4.16, 0], [0, 0, 3.88]]}, {"site": "Ta", "mean": 6.77, "tensor": [[6.94, 0.7, 0], [-0.7, 6.94, 0], [0, 0, 6.43]]}, {"site": "O1", "mean": -2.51, "tensor": [[-1.89, 0.38, 0.54], [0.38, -3.29, -0.93], [0.65, -1.06, -2.33]]}, {"site": "O2", "mean": -2.43, "tensor": [[-2.86, 0.28, -0.72], [0.45, -2.04, 0.65], [-0.64, 0.55, -2.38]]}], "infrared_active_frequencies_cm-1": [159, 178, 202, 220, 255, 284, 289, 311, 324, 386, 397, 438, 444, 533, 563, 565, 613, 779], "permittivity_that_each_adds": [0.3, 2.08, 0.91, 0.69, 0.7, 1.97, 0.2, 0.61, 2.12, 1.68, 0.08, 0.17, 0.99, 0.13, 0.44, 0.38, 0.37, 0.01], "other_optical_frequencies_cm-1": [], "highest_polar_longitudinal_frequency_cm-1": 790}, "structure": {"cell": {"a": 5.096, "c": 13.963}, "sites": [["Ni", "3a", 0, 0, 0], ["Ni", "3a", 0, 0, 0.4995], ["Fe", "3a", 0, 0, 0.7064], ["Ta", "3a", 0, 0, 0.2026], ["O", "9b", 0.032, 0.347, 0.2675], ["O", "9b", 0.0367, 0.6797, 0.769]], "relaxed_in": "r²SCAN+U (U = 2.4 eV on Ni and 2.5 eV on Fe)", "starting_structure": "a calculated one from the Alexandria database"}, "ground_state": {"method": "r²SCAN+U", "program": "dft", "energy_above_hull_meV_per_atom": 32, "magnetic_order": "antiferromagnetic"}, "notes_on_the_results": {"notes": ["Of the 13.8 that the ions add to the mean permittivity, 2.12 comes from the vibration at 324 cm⁻¹ (kinetic energy 84% O), 2.08 from that at 178 cm⁻¹ (45% Ta, 35% Ni and 11% O) and 1.97 from that at 284 cm⁻¹ (42% O, 37% Ni and 18% Fe). The lowest vibration that adds 0.1 or more is at 159 cm⁻¹ (59% Ni and 33% Ta), and adds 0.30. The polar vibrations' mean frequency, weighted by what each adds and taken over inverse squares, is 263 cm⁻¹.", "The lowest optical vibration's kinetic energy is 59% Ni and 33% Ta, and the highest one's 100% O.", "For comparison, the crystal was relaxed again and calculated wholly in PBEsol, with a U of 3.5 eV on Fe and 6.2 eV on Ni. Its volume there is 0.2% smaller. Its gap on the k-mesh is then 2.26 eV. That gives a mean electronic permittivity of 6.04 and a static one of 21.0, with the lowest vibration at 154 cm⁻¹. That relaxation, and any run in PBEsol with phonons or Berry phases, count in this record's times, but not in its values."]}, "run_times": {"this_property": ["r²SCAN+U finite-difference Γ-point phonons with their ground state (20 atoms, 81 k-points, spin-polarised): 8.0 min on 16 vCPUs (Intel Xeon).", "r²SCAN+U single point with Berry-phase polarisation, 21 runs (20 atoms, 6×6×6 k-mesh, spin-polarised): 15 s to 1.9 min each on 16 vCPUs, summing to 28 min.", "HSE06 single point (20 atoms, 25 k-points, spin-polarised): 40 s on 16 vCPUs (Intel Xeon).", "HSE06 DFPT permittivity and Born charges with their ground state (20 atoms, 25 k-points, further k-points of its own for the field's response, spin-polarised): 3.8 min on 32 vCPUs (Intel Xeon).", "PBEsol+U single point (20 atoms, 49 k-points, spin-polarised): 14 s on 4 vCPUs (AMD EPYC).", "PBEsol+U single point (20 atoms, 242 k-points, spin-polarised): 14 s on 16 vCPUs (AMD EPYC).", "PBEsol+U relaxation (20 atoms, 49 k-points, spin-polarised, 5 steps): 8 s on 16 vCPUs (AMD EPYC).", "PBEsol+U single point with band energies, 3 runs (20 atoms, 242 k-points, spin-polarised): from 15 s (bands at 15 k-points) to 21 s (bands at 48 k-points) on 16 vCPUs (AMD EPYC), summing to 53 s.", "PBEsol+U DFPT Γ-point phonons, permittivity and Born charges with their ground state (20 atoms, 81 k-points, further k-points of its own for the field's response, spin-polarised): 3.0 min on 16 vCPUs (Intel Xeon).", "Together these used 13 vCPU-hours."]}}